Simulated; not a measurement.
{"formula": "Rb2S3", "space_group": "Cmc2_1", "property": "lattice thermal conductivity", "of": {"temperature_K": 300}, "method": {"name": "the phonons' Boltzmann equation with three-phonon, four-phonon and isotope scattering, and wave-like tunnelling between branches, on forces from r²SCAN+rVV10", "program": "The DFT code, phono3py 4.13 and FourPhonon 1.3, with our own scripts for the force constants", "known_error": "In our test of r²SCAN near 300 K on 7 crystals with such strongly damped phonons, it was typically a factor of 1.4 from the measured value, and mostly too low."}, "notes": ["The conductivity is a mean over directions, for the perfect lattice as it is at 0 K, whether or not that survives to this temperature.", "The force constants were fitted to the forces in 142 randomly displaced supercells, with Born charges found by perturbation theory with r²SCAN.", "The strongest bonds set the cubic forces' share, which says little of a loosely held atom.", "The carriers' medians are weighted by the heat that each mode carries, and that of the free path needn't be the product of the other two. These medians follow whichever modes still carry the heat, so more scattering can raise them.", "Branches are counted from the lowest at each wavevector.", "The phonons' mesh has 810 wavevectors, and a listed mode's share of the heat is that of all its equivalent wavevectors together. The modes nearest Γ also stand for the longer waves that the mesh misses, so their shares, and those of the lowest frequencies, depend on the mesh.", "Tunnelling between branches is in the conductivity, and is left out of the shares of the heat and of the medians.", "An element's sites are numbered in the order in which the structure lists them.", "Wavevectors q are in the reciprocal axes of the conventional cell.", "The remaining notes are on the crystal's structure and ground state.", "The gap in r²SCAN+rVV10 is typically 20 to 30% too narrow, by our tests."], "caution": "Some of these results are doubtful; see the notes after them.", "structure": {"cell": {"a": 7.449, "b": 10.387, "c": 7.616}, "sites": [["Rb", "4a", 0, 0.0733, 0], ["Rb", "4a", 0, 0.3957, 0.2258], ["S", "4a", 0, 0.2949, 0.6869], ["S", "8b", 0.2248, 0.3383, 0.8406]], "relaxed_in": "r²SCAN+rVV10", "starting_structure": "a measured one from the Crystallography Open Database"}, "values": {"conductivity_W_per_m_K": 0.88, "conductivity_by_axis_W_per_m_K": {"a": 0.9, "b": 0.99, "c": 0.76}, "isotopically_pure_conductivity_W_per_m_K": 0.88, "conductivity_in_100_nm_grains_W_per_m_K": 0.72, "conductivity_by_axis_within_one_100_nm_grain_W_per_m_K": {"a": 0.75, "b": 0.82, "c": 0.6}, "frequency_below_which_heat_is_carried_in_100_nm_grains_cm-1": {"50%": 35, "90%": 75}, "percent_of_heat_by_the_lowest_three_branches_in_100_nm_grains": 76, "lattice_thermal_diffusivity_mm2_per_s": 0.67, "isochoric_heat_capacity_MJ_per_m3_K": 1.31, "heat_carriers": {"median_free_path_nm": 14, "median_speed_km_per_s": 1.7, "median_lifetime_ps": 7.1, "percent_of_heat_capacity_that_carries_half_the_heat": 1.0}, "frequency_below_which_heat_is_carried_cm-1": {"50%": 31, "90%": 68}, "percent_of_heat_by_frequency_cm-1": {"0 to 10": 3, "10 to 20": 25, "20 to 30": 19, "30 to 40": 20, "40 to 50": 14, "50 to 60": 5, "60 to 70": 3, "70 to 80": 2, "80 to 90": 2, "90 to 100": 2, "over 100": 3}, "percent_of_heat_by_branch": {"1": 33, "2": 21, "3": 27, "4": 3, "5": 2, "6": 1, "7 to 30": 12}, "modes_that_carry_the_most_heat": [{"branch": 3, "at": "q = (1/9, 0, 0)", "equivalent_wavevectors": 2, "frequency_cm-1": 16, "speed_km_per_s": 3.2, "lifetime_ps": 39, "percent_of_heat": 3.0}, {"branch": 3, "at": "q = (0, 1/5, 1/9)", "equivalent_wavevectors": 4, "frequency_cm-1": 25, "speed_km_per_s": 3.0, "lifetime_ps": 19, "percent_of_heat": 2.7}, {"branch": 1, "at": "q = (0, 0, 1/9)", "equivalent_wavevectors": 2, "frequency_cm-1": 8, "speed_km_per_s": 1.7, "lifetime_ps": 110, "percent_of_heat": 2.3}, {"branch": 3, "at": "q = (0, 0, 1/9)", "equivalent_wavevectors": 2, "frequency_cm-1": 14, "speed_km_per_s": 2.9, "lifetime_ps": 38, "percent_of_heat": 2.3}, {"branch": 1, "at": "q = (1/9, 1/5, 0)", "equivalent_wavevectors": 4, "frequency_cm-1": 12, "speed_km_per_s": 1.7, "lifetime_ps": 48, "percent_of_heat": 2.1}, {"branch": 3, "at": "q = (0, 1/5, 0)", "equivalent_wavevectors": 2, "frequency_cm-1": 19, "speed_km_per_s": 3.0, "lifetime_ps": 22, "percent_of_heat": 2.1}, {"branch": 3, "at": "q = (1/9, 0, 1/9)", "equivalent_wavevectors": 4, "frequency_cm-1": 23, "speed_km_per_s": 3.2, "lifetime_ps": 15, "percent_of_heat": 2.0}, {"branch": 3, "at": "q = (1/9, 1/5, 1/9)", "equivalent_wavevectors": 8, "frequency_cm-1": 32, "speed_km_per_s": 3.2, "lifetime_ps": 7.3, "percent_of_heat": 1.9}], "heat_capacity_weighted_anharmonic_linewidth_percent_of_frequency": 5.1, "cubic_forces_at_classical_thermal_displacements_percent_of_harmonic": 25, "four_phonon_percent_of_heat_carrying_phonons_scattering": 11, "tunnelling_percent_of_conductivity": 13}, "ground_state": {"method": "r²SCAN+rVV10", "program": "dft", "energy_above_hull_meV_per_atom": 0, "magnetic_order": "none"}, "notes_on_the_results": {"notes": ["The conductivity would be 13% higher without four-phonon scattering, and unchanged in the relaxation-time approximation.", "Our own correction for the longest sound waves, which phono3py's mesh samples poorly, gives 11% of the conductivity.", "The grains' walls are taken to scatter every phonon. The conductivity in grains includes 0.12 W/(m K) of tunnelling, which was calculated again with the walls' scattering added to the modes' widths. The values by axis within one grain include tunnelling.", "Tunnelling isn't calculated again for the mean values without four-phonon scattering and with one isotope of each element, but is held at 0.12 W/(m K).", "By the fitted force constants, the lowest optical mode at Γ is 45 cm⁻¹, with 71% of its kinetic energy on Rb (37% on Rb1 and 34% on Rb2) and 29% on S (20% on S2); and the lowest mode of the waves that double the cell, at q = (1/2, 1/2, 0), is 33 cm⁻¹, with 68% of its kinetic energy on Rb (43% on Rb2 and 26% on Rb1) and 32% on S (22% on S2 and 10% on S1). Under 40 cm⁻¹ the fit can be off by tens of cm⁻¹, and can hide a weak instability. A mode can be low because its atoms are heavy, so these shares needn't show which atom is held most loosely.", "At 300 K its phonons are strongly damped. Heat then also shifts their frequencies, which is left out, and can change the value by a third or more.", "A separate calculation of its harmonic spectrum, by frozen waves, found no imaginary mode at its own wavevectors.", "The remaining notes are on the crystal's structure and ground state.", "Learned potentials relaxed some other structures of this formula and put them higher, and DFT didn't calculate them, so one may still be lower."]}, "run_times": {"this_property": ["Drawing of randomly displaced supercells: 1 s on 4 vCPUs (Intel Xeon).", "r²SCAN+rVV10 single point, 146 runs: from 7 s (30 atoms, 9 k-points) to 32 s (50 atoms, 18 k-points) on 16 vCPUs, summing to 27 min.", "r²SCAN DFPT permittivity and Born charges with their ground state (10 atoms, 60 k-points, further k-points of its own for the field's response): 21 s on 16 vCPUs (AMD EPYC).", "phono3py and FourPhonon, phonon Boltzmann transport with three-phonon scattering and randomly sampled four-phonon processes, after a fit of force constants to given forces (10 atoms, 810 three-phonon q-points): 2.7 min on 16 vCPUs (AMD EPYC).", "Together these used 8.1 vCPU-hours."]}}